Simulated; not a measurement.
{"formula": "SnGe2F8", "space_group": "C2/m", "property": "effective masses", "method": {"name": "r²SCAN+rVV10 without spin–orbit coupling or phonons, as the bare bands' conductivity masses, averaged over each edge's carriers at 300 K", "program": "The DFT code and BoltzTraP2 26.3.1", "known_error": "In our tests against HSE06 with spin–orbit coupling, r²SCAN's mean masses were 8% off for the electrons of 12 semiconductors and 13% off for the holes of nine, which were mostly too light."}, "notes": ["The layers lie in the ab plane.", "A carrier's mass is the harmonic mean over directions.", "The distance to the next band is the least at one k-point, among the states within 0.1 eV of the edge.", "Coordinates of k are in the reciprocal axes of the conventional cell.", "The remaining notes are on the crystal's structure and ground state.", "The gap of a halide in r²SCAN+rVV10 is typically 25 to 35% too narrow, by our tests."], "structure": {"cell": {"a": 9.178, "b": 7.176, "c": 5.093, "beta": 104.31}, "sites": [["Sn", "2a", 0, 0, 0], ["Ge", "4i", 0.3565, 0, 0.7203], ["F", "4i", 0.1292, 0, 0.738], ["F", "4i", 0.3864, 0, 0.0905], ["F", "8j", 0.1273, 0.1941, 0.218]], "relaxed_in": "r²SCAN+rVV10", "starting_structure": "a calculated one from the Alexandria database"}, "values": {"electron_mass_mₑ": 1.1, "electron_masses_by_direction_mₑ": {"along b": 0.49, "along c": 2.0, "normal to the bc plane": 12}, "electron_mass_within_layers_mₑ": 0.93, "electron_density_of_states_mass_mₑ": 4.2, "effective_density_of_conduction_states_at_300_K_per_cm3": 2.2e+20, "conduction_bottom_at": "near k = (0.28, 0.51, 0.04)", "distance_to_the_next_conduction_band_eV": 2.19, "hole_mass_mₑ": 2.7, "hole_masses_by_direction_mₑ": {"along b": 1.4, "at 6° from c": 3.2, "at 6° from the normal to the bc plane": 9.4}, "hole_mass_within_layers_mₑ": 2.5, "hole_density_of_states_mass_mₑ": 6.8, "effective_density_of_valence_states_at_300_K_per_cm3": 4.4e+20, "valence_top_at": "near k = (0.27, 0.5, −0.33)", "distance_to_the_next_valence_band_eV": 0.17}, "ground_state": {"method": "r²SCAN+rVV10", "program": "dft", "energy_above_hull_meV_per_atom": 88, "magnetic_order": "none"}, "notes_on_the_results": {"notes": ["The conduction band comes within 0.02 eV of its bottom at the zone-boundary point k = (0.5, 0.5, 0) too."]}, "run_times": {"this_property": ["r²SCAN+rVV10 single point with band energies, 5 runs (11 atoms, 60 k-points): from 10 s (bands at 97 k-points) to 15 s (bands at 320 k-points) on 16 vCPUs (AMD EPYC), summing to 60 s.", "r²SCAN+rVV10 single point with band energies (11 atoms, 60 k-points, bands at 2 k-points): 9 s on 4 vCPUs (AMD EPYC).", "BoltzTraP2, band interpolation and Boltzmann transport (11 atoms, 3 bands, 628 irreducible k-points): 6 s on 4 vCPUs (Intel Xeon).", "Together these used 17 vCPU-minutes."]}}